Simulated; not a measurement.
{"film": "amorphous In–Zn oxide (In:Zn = 5:1)", "defect": "one added H", "method": "Plane-wave PAW DFT in VASP 6.6.1, with the potentials In_d, Ga_d_GW, Zn, O and H, at 450 eV, in a periodic amorphous cell of about 72 metal atoms, made self-consistent at the one k-point (¼, ¼, ¼). Each run begins with a rough one in PBEsol, which in a charged cell gives a BRMIX warning, as it starts from neutral atoms. Every run is a single point at a structure that r²SCAN relaxed in our DFT code, in a cell that a learned potential had quenched. A defect's structure is a minimum from a search about one site. It needn't be the lowest there, nor its charge the stable one. The cell has one defect for about 100 O, and a uniform background cancels any charge. Its O are matched to the perfect film's by the least movement, which also names any vacant site, and a distance from the defect is from the nearest of that site and its H. r²SCAN and LAK are meta-GGAs, and HSE06 is a screened hybrid. A shift is a core electron's binding energy, as XPS sees it, less its element's mean in the perfect cell. An initial-state shift has no hole, and is that of the depth of r²SCAN's 1s level, for the metals too. A shift with the hole comes from the cost in total energy of taking an electron from one atom's O 1s, In 3d, Ga 2p or Zn 2p shell and out of the cell, while the valence electrons relax, without spin, and the atoms and the other core electrons are held. That cost less the 1s level's depth is set against its mean over eight O, or two atoms of that metal, drawn at random from the perfect cell, and the difference is added to the initial-state shift. A defect's cell is aligned with the perfect one on the levels of the half of the atoms that lie furthest from the defect. The atoms described are any hydroxyl's O, the nearest metal to any H on metal and, where electrons are trapped, the nearby metal or pair of metals whose spheres gain most s electrons in r²SCAN. Beside an H, those must also match the metals that hold the electrons in our DFT code. If that leaves no O or no metal, the most changed one is added, which is that within 4 Å whose 1s level the defect moves most, up or down. In, Ga and Zn count as bonded to O within 2.65, 2.35 and 2.5 Å, and to H within 2.45, 2.2 and 2.25, and H to O within 1.3.", "film's_making": "The film is modelled by 7 cubic, periodic and stoichiometric cells of 174 atoms, with no surface and no hydrogen of their own. A learned potential cooled each from a melt, at 30 K/ps from 1,900 to 700 K, at no pressure. Most compositions were cooled more slowly, but those like this one then tend to crystallise. 1 more of this film's cells was dropped for beginning to crystallise. r²SCAN relaxed the cells to zero pressure, though a cube keeps a shear stress of about 1 GPa, and aged them: it put a vacancy (neutral, and +2) or a proton at each O, or a hydride beside each metal atom, relaxed, undid that and relaxed again, and kept any form that was over 0.04 eV lower with no O–O or metal–metal bond. A wider search can still find lower ones. A sputtered or ALD film isn't made so, and its structure may differ.", "known_errors": "An initial-state shift can have the wrong sign beside a defect: in our first 450 or so defects, r²SCAN's hole added 0.4 to 1.0 eV at a hydroxyl, and took 0.3 to 1.0 eV from a metal with trapped electrons, 0.2 ± 0.1 from a hydride's metal and 0.1 ± 0.2 from an O beside a vacancy. Beside a charged defect that was alone, with no free carriers, the shifts would be roughly 0.2 eV higher for each positive charge and lower for each negative one, which can be 100% of them, and that isn't added. The few drawn atoms leave the zero of the shifts with a hole unsure by about 0.04 eV, or 8% of a shift of 0.5 eV. In five defects' cells, a cutoff of 600 eV or four k-points moved r²SCAN's shifts by at most 0.01 eV, or 2% of their mean size. Between gases, such shifts were within about 5% of those of PySCF with all electrons, though each metal had only two or three gases. No larger cell was tried, and no second code has repeated a film.", "lab_check": "Against hydroxyls' measured O 1s shifts in eight crystalline hydroxides and oxyhydroxides, r²SCAN's were 14% (0.16 eV) off on average, mostly too small, which passes our bar of 25%. LAK's and HSE06's were 12% off. In amorphous InGaZnO₄, ZnGa₂O₄ and ZnAl₂O₄, seven separations of O 1s from a metal's line, less the same in that metal's own oxide, were 92% (0.23 eV) off in r²SCAN, which misses that bar, though the sources themselves scatter by 0.1 to 0.3 eV. The shifts of metal–metal bonds in GaSe and InSe had the right sign and were 33% too small, but are too few for a test. No shift at a vacancy or a hydride was checked.", "series": "XPS shifts: added H atoms in amorphous In–Zn oxide (In:Zn = 5:1)", "cell": {"name": "cell 3, site 94", "atoms_with_no_defect": "In60 Zn12 O102", "side_Å": 13.24, "film's_density_g/cm³": 6.63}, "charge": "−1", "hydrogen_is": "a hydroxyl", "atoms_within_4_Å_of_the_defect_or_described_below,_by_their_numbers_in_this_cell,_xyz_in_Å": "H 174: 0.00 0.00 0.00; O 87: 0.36 0.26 0.87; O 105: -1.15 -1.03 -1.46; In 52: 0.89 2.19 1.30; In 6: -0.37 -0.93 2.55; O 112: 2.11 1.46 -1.31; O 134: 1.54 -1.78 -1.68; In 44: -1.80 0.94 -2.13; O 111: -2.05 -1.48 1.56; O 141: -2.51 1.59 -0.32; O 95: 0.97 -2.44 1.64; In 34: 0.93 -3.11 -0.31; In 0: 3.25 -0.20 -0.48; Zn 63: -0.02 -1.40 -3.01; In 36: -3.20 0.12 0.95; O 94: -1.36 1.05 3.22; O 106: -0.64 3.51 1.11; In 2: -2.53 -2.64 -0.84; In 13: 3.00 -1.17 2.11; O 128: 1.44 -0.51 3.60; O 86: -1.11 3.02 -2.23", "about_this_form": ["A wider search in r²SCAN has since found a lower form at this site and charge.", "Its H is bonded as at charge +1, and metals nearby trap the two further electrons. Except in Ga-rich films with no In, such forms nearly always lie over their site's form at +1 in HSE06, even with the Fermi level at the conduction edge.", "The film doesn't go back once this defect is undone, so its changes include a lasting rearrangement."], "atoms": [{"line": "O 1s of atom 87", "is": "a hydroxyl's O", "neighbours_(and_how_many_O_each_metal_has)": "In at 2.05 Å (4 O), In at 2.18 Å (6 O); H at 0.978 Å", "from_the_defect_Å": 0.98, "in_the_perfect_film": "In at 2.08 Å (5 O), In at 2.10 Å (6 O), In at 2.10 Å (5 O)", "moved_from_there_Å": 1.68, "initial-state_shift_in_r²SCAN_eV": 0.74, "of_which_the_change_from_the_perfect_film_eV": 0.77, "shift_with_the_hole_eV": {"r²SCAN": 1.57, "LAK": 1.7, "HSE06": 1.59}}, {"line": "In 3d of atom 0", "is": "a metal with a share of the trapped electrons", "neighbours": "O at 2.11, 2.17, 2.17 and 2.62 Å; nearest metal In at 2.78 Å", "from_the_defect_Å": 3.29, "in_the_perfect_film": "O at 2.07, 2.08, 2.12, 2.13 and 2.15 Å; nearest metal In at 3.01 Å", "moved_from_there_Å": 0.33, "s_electrons_gained_in_r²SCAN": 0.13, "initial-state_shift_in_r²SCAN_eV": 0.18, "of_which_the_change_from_the_perfect_film_eV": 0.5, "shift_with_the_hole_eV": {"r²SCAN": -0.33, "LAK": -0.36, "HSE06": -0.36}}, {"line": "In 3d of atom 13", "is": "a metal with a share of the trapped electrons", "neighbours": "O at 2.10, 2.25, 2.25, 2.44 and 2.44 Å; nearest metal In at 2.78 Å", "from_the_defect_Å": 3.85, "in_the_perfect_film": "O at 2.07, 2.10, 2.15, 2.23, 2.36 and 2.39 Å; nearest metal In at 3.27 Å", "moved_from_there_Å": 0.35, "s_electrons_gained_in_r²SCAN": 0.1, "initial-state_shift_in_r²SCAN_eV": 0.35, "of_which_the_change_from_the_perfect_film_eV": 0.07, "shift_with_the_hole_eV": {"r²SCAN": -0.13, "LAK": -0.15, "HSE06": -0.16}}], "other_atoms_within_4_Å": {"columns": "the atom (and its neighbours), its distance from the defect in Å, its initial-state shift in r²SCAN, and the change in that from the perfect film, in eV", "rows": ["O 105 (In2Zn) 2.13 -0.78 -0.10", "In 52 (4 O, was 5 O) 2.70 0.28 0.34", "In 6 (6 O, was 5 O) 2.74 -0.29 -0.18", "O 112 (In3) 2.88 -0.32 -0.04", "O 134 (In3Zn, was In3) 2.89 0.06 0.51", "In 44 (5 O, was 4 O) 2.94 -0.26 -0.59", "O 111 (In3, was In4) 2.97 -0.28 0.02", "O 141 (In3) 2.99 -0.64 -0.24", "O 95 (In4) 3.09 -0.17 0.04", "In 34 (4 O, was 5 O) 3.26 0.31 0.66", "Zn 63 (5 O, was 4 O) 3.32 -0.30 -0.22", "In 36 (5 O, was 6 O) 3.34 -0.51 -0.11", "O 94 (In3, was In4) 3.65 -0.43 -0.28", "O 106 (In3, was In4) 3.73 0.07 0.17", "In 2 (5 O, was 6 O) 3.75 -0.15 0.03", "O 128 (In4) 3.90 0.17 0.08", "O 86 (In3) 3.91 -0.17 -0.21"]}, "initial-state_shifts_in_r²SCAN_of_the_cell's_101_O_other_than_a_hydroxyl's": {"mean_change_from_the_perfect_film_of_the_10_within_4_Å_eV": 0.0, "greatest_eV": {"here": 0.71, "at_the_same_sites_in_the_perfect_film": 0.75}, "number_over_+0.8_eV": {"here": 0, "at_the_same_sites_in_the_perfect_film": 0}}, "rough_addition_to_the_shifts_beside_the_defect_if_it_were_alone,_with_no_background_or_free_carriers,_as_a_point_charge_in_the_film's_calculated_static_permittivity_eV": -0.17, "mean_seconds_for_one_hole_on_16_vCPUs,_with_the_last_two_starting_from_r²SCAN's_orbitals": {"the start in PBEsol": 222, "r²SCAN": 359, "LAK": 528, "HSE06": 2385}, "run_times": ["r²SCAN ground state, with core levels and field gradients, in VASP, 2 runs (174 to 175 atoms): 452 to 604 s each on 16 vCPUs (AMD EPYC, Intel Xeon).", "single points with a core hole in r²SCAN, then LAK, then HSE06, in VASP, 3 runs (175 atoms): 2,793 to 4,539 s each on 16 vCPUs (AMD EPYC, Intel Xeon).", "LAK ground state, with core levels and field gradients, in VASP (175 atoms): 824 s on 16 vCPUs (Intel Xeon).", "HSE06 ground state, with core levels and field gradients, in VASP (175 atoms): 2,122 s on 16 vCPUs (Intel Xeon)."]}